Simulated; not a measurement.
{"formula": "RbVO2(IO3)2", "space_group": "P-1", "property": "elastic stiffness", "method": {"name": "r²SCAN, from the stresses under strains of about 1% with the atoms relaxed, at 0 K", "program": "dft", "known_error": "In our tests of r²SCAN on semiconductors and insulators without moments, the bulk modulus was typically 6% from the measured one (167 crystals), and the shear modulus 4%, mostly too high (57)."}, "notes": ["The constants are the independent ones, in Voigt's notation, with x along a and y in the plane of a and b.", "The first three moduli are a polycrystal's, as Hill's means of Reuss's and Voigt's bounds, and they give the sound speeds and the Debye temperature. The hydrostatic bulk modulus is a single crystal's, in the limit of zero pressure. The minimum conductivity is Cahill's estimate of what vibrations alone would carry in the same solid fully disordered, at high temperature, and isn't the crystal's.", "An elastically stable crystal can still have unstable vibrations.", "The values leave out spin–orbit coupling.", "The remaining notes are on the crystal's structure and ground state.", "In a chromate or an alkali metal's vanadate, the gap in r²SCAN can be too wide, as four were by 15 to 23% in our tests."], "values": {"bulk_modulus_GPa": 24.6, "shear_modulus_GPa": 14.9, "young_modulus_GPa": 37.2, "poisson_ratio": 0.25, "elastically_stable": true, "elastic_constants_GPa": {"C11": 80.8, "C12": 16.1, "C13": 10.8, "C22": 36.0, "C23": 18.1, "C33": 36.4, "C44": 14.2, "C55": 15.3, "C66": 16.1, "C14": -3.2, "C15": -0.7, "C16": 1.2, "C24": -6.8, "C25": -0.5, "C26": 1.3, "C34": -6.3, "C35": -0.2, "C36": 0.6, "C45": 1.0, "C46": -0.4, "C56": -4.3}, "density_g_per_cm3": 4.37, "hydrostatic_bulk_modulus_GPa": 22.2, "bulk_modulus_bounds_GPa": [22.2, 27.0], "shear_modulus_bounds_GPa": [13.4, 16.3], "universal_anisotropy_index": 1.3, "bulk_over_shear_modulus": 1.66, "young_moduli_along_x_y_z_GPa": [73.3, 24.5, 26.6], "linear_compressibilities_along_x_y_z_per_TPa": [6.85, 18.6, 19.5], "longitudinal_sound_speed_km_per_s": 3.19, "transverse_sound_speed_km_per_s": 1.85, "mean_sound_speed_km_per_s": 2.05, "debye_temperature_K": 240, "minimum_lattice_thermal_conductivity_W_per_m_K": 0.59}, "structure": {"cell": {"a": 5.257, "b": 8.072, "c": 9.783, "alpha": 71.81, "beta": 91.01, "gamma": 88.88}, "sites": [["Rb", "2i", 0.2375, 0.3059, 0.4163], ["V", "2i", 0.2641, 0.8658, 0.8025], ["I", "2i", 0.1781, 0.3523, 0.9413], ["I", "2i", 0.2439, 0.8685, 0.2673], ["O", "2i", 0.0131, 0.0289, 0.6595], ["O", "2i", 0.0688, 0.1745, 0.1006], ["O", "2i", 0.1279, 0.5369, 0.1133], ["O", "2i", 0.1774, 0.2353, 0.8097], ["O", "2i", 0.2782, 0.6718, 0.4137], ["O", "2i", 0.304, 0.684, 0.7661], ["O", "2i", 0.424, 0.85, 0.9509], ["O", "2i", 0.5016, 0.0103, 0.671]], "relaxed_in": "r²SCAN", "starting_structure": "a measured one from the Crystallography Open Database"}, "ground_state": {"method": "r²SCAN", "program": "dft", "energy_above_hull_meV_per_atom": 0, "magnetic_order": "none"}, "run_times": {"this_property": ["r²SCAN relaxation in a fixed cell for the elastic constants, 13 runs (24 atoms, 54 k-points): from 24 s (7 steps) to 81 s (9 steps) on 16 vCPUs, summing to 8.2 min."]}}